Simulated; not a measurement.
{"series": "RuO(dmbd)* → RuO* + dmbd* (dmbd is 2,3-dimethylbutadiene, C6H10), on the clean faces of conductors", "what_changes": "the face", "about": "These values are gathered from the members' own records, and the series may have further members that aren't given here. A pair of members is compared in the methods that have both. The methods disagree on it if two put it in opposite orders, each by more than any stated margin, and it's otherwise too close to tell if one is within that margin. Signs are counted likewise. A percentage is null where the mean size is within the margin. Agreement between methods doesn't show that they're right.", "quantities": [{"quantity": "the reaction's energy, in eV", "methods_and_checks": ["Plane-wave PAW DFT. rev-vdW-DF2 made the structures and vibrations, from starts that learned potentials proposed, and r²SCAN+rVV10, optB88-vdW and RPBE are single points on those structures. optB88-vdW is close kin to rev-vdW-DF2, so their agreement shows little, and RPBE has no dispersion, so it binds large fragments too weakly. A star marks what is adsorbed. Each fragment is alone in its cell on a clean face, where a film that grows is crowded and rough. Energies are electronic, with no zero-point energy unless they say so. Against 9 binding energies of H, O and small molecules on Ru, Rh and Ir, derived from measurements, the mean absolute error was 0.33 eV (29% of the mean size) in rev-vdW-DF2, 0.49 (43%) in r²SCAN+rVV10, 0.33 (29%) in optB88-vdW and 0.29 (25%) in RPBE. In rev-vdW-DF2, all of them were too strong. RPBE's error is mostly that of NH₃ and two alkanes, which it binds too weakly or not at all. In rev-vdW-DF2, 7 differences between them of over 0.2 eV (0.61 on average) were 25% off, and 100% had the right sign. So rev-vdW-DF2 missed our pass mark (0.2 eV and 25%, with differences under 50% off and 85% right in sign). Trends between faces are barely tested. No measured case had a halogen, a precursor or a large ligand, or was on Mo or a compound. In all 26 whole reactions that were checked against tabulated enthalpies (of metal halides, carbonyls and RuO₄), all four methods put the way from the gaseous precursor to the film too far uphill, by a mean 1.6 to 1.9 eV a molecule (47% to 57% of the mean size). Their spread doesn't show this error, and how it's shared among the steps is unknown."], "members": [{"member": "Ru(0001)", "rev-vdW-DF2": -0.24, "r²SCAN+rVV10": -0.22, "optB88-vdW": 0.0, "RPBE": 0.05}, {"member": "Ru(10-11)", "rev-vdW-DF2": -0.01, "r²SCAN+rVV10": -0.02, "optB88-vdW": -0.01, "RPBE": -0.16}, {"member": "Ru(10-15)", "rev-vdW-DF2": -0.59, "r²SCAN+rVV10": -0.62, "optB88-vdW": -0.66, "RPBE": -0.75}], "agreement": {"margin": 0.05, "all methods but RPBE": {"on_each_member's_sign": {"agree": 1, "disagree": 0, "too_close_to_tell": 2}, "on_each_pair's_order": {"agree": 2, "disagree": 0, "too_close_to_tell": 1}}, "all methods": {"on_each_member's_sign": {"agree": 1, "disagree": 0, "too_close_to_tell": 2}, "on_each_pair's_order": {"agree": 2, "disagree": 1}}, "r²SCAN+rVV10 against rev-vdW-DF2": {"on_each_member's_sign": {"agree": 2, "disagree": 0, "too_close_to_tell": 1}, "on_each_pair's_order": {"agree": 3, "disagree": 0}, "mean_difference": -0.00667, "mean_absolute_difference_as_percent_of_the_mean_size": 7.1, "mean_absolute_difference_in_changes_between_members_as_percent_of_their_mean_size": 8.6}, "optB88-vdW against rev-vdW-DF2": {"on_each_member's_sign": {"agree": 1, "disagree": 0, "too_close_to_tell": 2}, "on_each_pair's_order": {"agree": 2, "disagree": 0, "too_close_to_tell": 1}, "mean_difference": 0.0567, "mean_absolute_difference_as_percent_of_the_mean_size": 36.9, "mean_absolute_difference_in_changes_between_members_as_percent_of_their_mean_size": 53.4}, "RPBE against rev-vdW-DF2": {"on_each_member's_sign": {"agree": 1, "disagree": 0, "too_close_to_tell": 2}, "on_each_pair's_order": {"agree": 2, "disagree": 1}, "mean_difference": -0.00667, "mean_absolute_difference_as_percent_of_the_mean_size": 71.4, "mean_absolute_difference_in_changes_between_members_as_percent_of_their_mean_size": 77.6}}}, {"quantity": "the barrier, as the rise from the reactants to the highest of them, the top and the products, in eV", "methods_and_checks": ["Plane-wave PAW DFT. rev-vdW-DF2 made the structures and vibrations, from starts that learned potentials proposed, and r²SCAN+rVV10, optB88-vdW and RPBE are single points on those structures. optB88-vdW is close kin to rev-vdW-DF2, so their agreement shows little, and RPBE has no dispersion, so it binds large fragments too weakly. A star marks what is adsorbed. Each fragment is alone in its cell on a clean face, where a film that grows is crowded and rough. Energies are electronic, with no zero-point energy unless they say so. Against 15 barriers of small molecules on Ru, Rh, Ir and NiAl, derived from measurements (three are those of functionals that match molecular beams, one of them RPBE), the mean absolute error was 0.41 eV (46% of the mean size) in rev-vdW-DF2, 0.50 (55%) in r²SCAN+rVV10, 0.35 (39%) in optB88-vdW and 0.16 (18%) in RPBE. On average rev-vdW-DF2 put the 7 from the gas 0.56 eV (77%) too low, the 5 splittings on the surface 0.29 eV (31%) too low and the 3 recombinations 0.28 eV (22%) too high. In rev-vdW-DF2, 29 differences between them of over 0.2 eV (0.87 on average) were 58% off, and 86% had the right sign. So rev-vdW-DF2 missed our pass mark (0.2 eV and 25%, with differences under 50% off and 85% right in sign). RPBE met it. Trends between faces are barely tested. No measured case had a halogen, a precursor or a large ligand, or was on Mo or a silicide. In all 26 whole reactions that were checked against tabulated enthalpies (of metal halides, carbonyls and RuO₄), all four methods put the way from the gaseous precursor to the film too far uphill, by a mean 1.6 to 1.9 eV a molecule (47% to 57% of the mean size). Their spread doesn't show this error, and how it's shared among the steps is unknown."], "members": [{"member": "Ru(0001)", "note": "The Ru–C distance is already 2.55 Å in the minimum before this saddle, which is past what counts as a bond. ", "rev-vdW-DF2": 0.77, "r²SCAN+rVV10": 0.79, "optB88-vdW": 0.98, "RPBE": 1.47}, {"member": "Ru(10-11)", "rev-vdW-DF2": 0.84, "r²SCAN+rVV10": 0.92, "optB88-vdW": 0.8, "RPBE": 0.84}, {"member": "Ru(10-15)", "rev-vdW-DF2": 0.28, "r²SCAN+rVV10": 0.29, "optB88-vdW": 0.25, "RPBE": 0.28}], "agreement": {"margin": 0.05, "all methods but RPBE": {"on_each_member's_sign": {"agree": 3, "disagree": 0}, "on_each_pair's_order": {"agree": 2, "disagree": 1}}, "all methods": {"on_each_member's_sign": {"agree": 3, "disagree": 0}, "on_each_pair's_order": {"agree": 2, "disagree": 1}}, "r²SCAN+rVV10 against rev-vdW-DF2": {"on_each_member's_sign": {"agree": 3, "disagree": 0}, "on_each_pair's_order": {"agree": 3, "disagree": 0}, "mean_difference": 0.0367, "mean_absolute_difference_as_percent_of_the_mean_size": 5.8, "mean_absolute_difference_in_changes_between_members_as_percent_of_their_mean_size": 12.5}, "optB88-vdW against rev-vdW-DF2": {"on_each_member's_sign": {"agree": 3, "disagree": 0}, "on_each_pair's_order": {"agree": 2, "disagree": 1}, "mean_difference": 0.0467, "mean_absolute_difference_as_percent_of_the_mean_size": 14.8, "mean_absolute_difference_in_changes_between_members_as_percent_of_their_mean_size": 44.6}, "RPBE against rev-vdW-DF2": {"on_each_member's_sign": {"agree": 3, "disagree": 0}, "on_each_pair's_order": {"agree": 2, "disagree": 1}, "mean_difference": 0.233, "mean_absolute_difference_as_percent_of_the_mean_size": 37.0, "mean_absolute_difference_in_changes_between_members_as_percent_of_their_mean_size": 125.0}}}]}